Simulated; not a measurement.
{"material": "amorphous Al₁O₁.₀₉N₀.₂₇ on monolayer MoSe₂", "family": "amorphous insulators on monolayer channels", "design": {"channel": "MoSe2", "host": "Al", "guest": null, "share": 0.3, "nitrogen": 0.2}, "what": "one periodic stack of amorphous Al₁O₁.₀₉N₀.₂₇ and monolayer MoSe₂, with two interfaces", "formula": "Al64Mo12H8N18O73Se24", "method": "A stack is periodic, with one perfect trigonal prismatic sheet of 12 formula units between the two faces of a film of the insulator. The film was melted and quenched alone by the learned potential PET-MAD, with every mass set to 25 u, and four hydrogens on each face, which extra anions balance (two H₂O in an oxide). Restraints kept it within 21 Å, the anions apart, and each hydrogen on an anion near its face. That potential, with D3's dispersion, laid the sheet on the film and set the stack's height. Then r²SCAN+rVV10 relaxed its atoms for up to about eight steps at Γ, and r²SCAN at one other k-point lined up the sheet and the film's middle by the potentials at their atoms. The insulator's edges are medians over 6 cells of the glass alone, which PET-MAD quenched and r²SCAN relaxed. They are from PBE0 with 1/ε∞ of exact exchange, in one snapshot of PET-MAD's zero-point and 300 K vibrations. The sheet is cut from the 2H crystal, as r²SCAN+rVV10 relaxes that. Its edges are the free sheet's in HSE06, each moved as spin–orbit coupling moves r²SCAN's. The code is our DFT code, but for the crystal, the spin–orbit shifts and the glass's ε∞, which are VASP's.", "check_against_measurements": {"summary": "This method failed its check, against 20 barriers for holes by photoemission on MoS₂ and WS₂ of one or more layers. A change of insulator was 1.31 eV off (root mean square), where 0.5 was allowed and predicting no change gives 1.28. The values were 1.0 eV off, and the worst, one each of TiO₂ and ZnO, 2.5 eV. Three changes of channel on silica were 0.95 eV off, against 0.57. Six conduction edges by internal photoemission were from 0.4 eV too low to 1.4 eV too high. These figures are from before hydrogen was tethered to the anions in the melt. The channel's gap, which the barrier for electrons subtracts, is unchecked, as are the density, the permittivity and the bonds.", "properties": {}}, "caveats": ["The barriers rest on the dipoles of the film's faces, which the potential and the assumed amount of hydrogen set, and the standard errors leave that out. The potential feels no long-range field, and nothing keeps a film unpolarised. So a stack's barriers are for the film's middle, between faces whose own can differ by 2 eV. An insulator that is grown on a sheet may meet it quite differently, and its screening of the sheet's gap isn't included.", "A stack has a gap if r²SCAN gives it over 0.3 eV at its one k-point. The others are averaged in, and the mean is unsound if they are the majority.", "By our own rule, a cell is partly crystallised if its cations' strongest Bragg peak is over half a perfect crystal's. Glassy ones have 0.15 to 0.4 of it, and some lie between.", "The hybrid's gaps of these glasses can miss those of real films by about 2 eV either way. Silica's is 9.9 eV against a measured 8.9 (Afanas'ev and Stesmans, 2000).", "The quick quench leaves defects in some films, such as molecules of water, or silicon with under four anions."], "this_stack": {"electron_barrier_ev": 0.997, "hole_barrier_ev": 3.124, "r2scan_gap_at_one_k_point_ev": 1.763}, "mean_of_all_stacks": {"electron_barrier_ev": 1.504, "hole_barrier_ev": 2.623, "percent_with_a_gap": 100.0}, "partly_crystallised": false, "strongest_bragg_peak_of_the_cations": 0.197, "closest_pair_across_without_hydrogen": {"atoms": "Se–Al", "angstrom": 2.76}, "hydrogens_on_no_anion": 0, "oxygens_with_two_or_more_hydrogens": 0, "quench_ps": 14.1, "structure_from_learned_potential": {"lattice_angstrom": [[11.46, 0.0, 0.0], [-5.73, 9.924, 0.0], [0.0, 0.0, 25.915]], "sites_fractional": [["Mo", 0.1732, 0.6566, 0.0499], ["Se", 0.8371, 0.3216, 0.9868], ["Se", 0.84, 0.3243, 0.1147], ["Mo", 0.3397, 0.9904, 0.0517], ["Se", 0.0031, 0.6554, 0.9873], ["Se", 0.0049, 0.6543, 0.1132], ["Mo", 0.1722, 0.1561, 0.0516], ["Se", 0.8389, 0.8235, 0.9875], ["Se", 0.8393, 0.8233, 0.1149], ["Mo", 0.3394, 0.4897, 0.0502], ["Se", 0.0058, 0.1551, 0.9871], ["Se", 0.0053, 0.158, 0.1148], ["Mo", 0.5088, 0.8235, 0.0526], ["Se", 0.1727, 0.4898, 0.9858], ["Se", 0.1723, 0.4905, 0.1124], ["Mo", 0.5048, 0.3225, 0.0512], ["Se", 0.1736, 0.9901, 0.9875], ["Se", 0.1716, 0.9891, 0.1155], ["Mo", 0.6718, 0.6558, 0.0514], ["Se", 0.3383, 0.3215, 0.9871], ["Se", 0.3385, 0.324, 0.115], ["Mo", 0.8389, 0.9903, 0.0515], ["Se", 0.5071, 0.658, 0.9872], ["Se", 0.5046, 0.6543, 0.1156], ["Mo", 0.6719, 0.1562, 0.0516], ["Se", 0.3462, 0.8257, 0.9892], ["Se", 0.3382, 0.8217, 0.1152], ["Mo", 0.8364, 0.4879, 0.0505], ["Se", 0.5051, 0.1559, 0.9875], ["Se", 0.5057, 0.1571, 0.1156], ["Mo", 0.0062, 0.8239, 0.051], ["Se", 0.6702, 0.4893, 0.9868], ["Se", 0.6716, 0.4887, 0.1149], ["Mo", 0.0055, 0.3231, 0.0501], ["Se", 0.6724, 0.9897, 0.9879], ["Se", 0.6736, 0.9914, 0.116], ["N", 0.4997, 0.3843, 0.5964], ["Al", 0.6751, 0.6579, 0.7241], ["O", 0.5937, 0.3131, 0.287], ["Al", 0.4423, 0.8335, 0.4312], ["Al", 0.0524, 0.4081, 0.7325], ["Al", 0.2408, 0.258, 0.4719], ["O", 0.1457, 0.3489, 0.5818], ["Al", 0.8693, 0.7981, 0.7943], ["O", 0.6689, 0.3631, 0.5062], ["Al", 0.3132, 0.1903, 0.3696], ["O", 0.4319, 0.0759, 0.5965], ["Al", 0.5287, 0.5346, 0.4266], ["O", 0.4108, 0.6716, 0.6604], ["O", 0.8319, 0.9994, 0.4936], ["Al", 0.2335, 0.5288, 0.4459], ["O", 0.6915, 0.6105, 0.6593], ["Al", 0.2974, 0.6697, 0.7876], ["O", 0.3825, 0.5898, 0.5593], ["O", 0.4336, 0.3611, 0.3553], ["Al", 0.3723, 0.9582, 0.3641], ["O", 0.3202, 0.1774, 0.4367], ["O", 0.1505, 0.8637, 0.6084], ["N", 0.1186, 0.2217, 0.2516], ["O", 0.7146, 0.4178, 0.695], ["Al", 0.5735, 0.0666, 0.6082], ["O", 0.6786, 0.1863, 0.6546], ["O", 0.2415, 0.2274, 0.7453], ["Al", 0.6068, 0.3722, 0.3496], ["N", 0.1159, 0.5605, 0.4024], ["Al", 0.3746, 0.1949, 0.5717], ["Al", 0.2709, 0.0127, 0.4605], ["O", 0.0949, 0.9086, 0.4497], ["O", 0.5397, 0.9159, 0.639], ["Al", 0.6338, 0.836, 0.7654], ["O", 0.2148, 0.7739, 0.785], ["O", 0.8198, 0.3598, 0.8578], ["N", 0.2085, 0.4064, 0.3285], ["N", 0.5944, 0.5921, 0.4941], ["Al", 0.3908, 0.4863, 0.3362], ["O", 0.9575, 0.7314, 0.3603], ["O", 0.4544, 0.8589, 0.3639], ["Al", 0.4791, 0.7571, 0.6016], ["Al", 0.7435, 0.9925, 0.55], ["Al", 0.5071, 0.6938, 0.5072], ["O", 0.9584, 0.991, 0.775], ["O", 0.5825, 0.8314, 0.4561], ["Al", 0.369, 0.8417, 0.8752], ["O", 0.156, 0.4884, 0.2226], ["O", 0.7043, 0.9988, 0.791], ["O", 0.8572, 0.3329, 0.4604], ["O", 0.5865, 0.797, 0.2729], ["O", 0.8381, 0.8501, 0.4198], ["Al", 0.1548, 0.628, 0.2455], ["Al", 0.4269, 0.3418, 0.7597], ["Al", 0.0826, 0.4527, 0.345], ["O", 0.9376, 0.4702, 0.752], ["Al", 0.8481, 0.9626, 0.6636], ["O", 0.8287, 0.0825, 0.7034], ["O", 0.4745, 0.6109, 0.3817], ["Al", 0.0426, 0.4224, 0.5975], ["O", 0.2418, 0.1342, 0.618], ["Al", 0.6128, 0.2404, 0.7075], ["N", 0.2268, 0.5216, 0.7448], ["Al", 0.1504, 0.0798, 0.2651], ["Al", 0.743, 0.7352, 0.5333], ["O", 0.3704, 0.8133, 0.5658], ["O", 0.8384, 0.675, 0.7445], ["Al", 0.8354, 0.1906, 0.6541], ["N", 0.144, 0.1036, 0.3419], ["Al", 0.8739, 0.0911, 0.7674], ["Al", 0.8438, 0.6829, 0.6283], ["O", 0.2621, 0.801, 0.6864], ["Al", 0.08, 0.2231, 0.3279], ["Al", 0.1323, 0.7185, 0.6411], ["N", 0.0058, 0.9119, 0.2692], ["O", 0.4638, 0.3212, 0.8216], ["Al", 0.3334, 0.4146, 0.5811], ["O", 0.0765, 0.1419, 0.4625], ["O", 0.695, 0.7411, 0.7939], ["O", 0.9507, 0.2656, 0.7792], ["O", 0.1216, 0.5085, 0.501], ["O", 0.8319, 0.6368, 0.2152], ["O", 0.3701, 0.9445, 0.4346], ["O", 0.9165, 0.8595, 0.6346], ["Al", 0.984, 0.7742, 0.2303], ["N", 0.9051, 0.603, 0.4578], ["O", 0.2873, 0.3681, 0.6576], ["O", 0.3157, 0.2922, 0.5324], ["Al", 0.8672, 0.5511, 0.7168], ["N", 0.4642, 0.2576, 0.702], ["O", 0.4235, 0.1291, 0.3519], ["O", 0.9593, 0.6399, 0.6597], ["Al", 0.1347, 0.0565, 0.7609], ["O", 0.9758, 0.791, 0.8366], ["O", 0.3056, 0.4241, 0.4459], ["O", 0.0555, 0.5629, 0.3054], ["O", 0.4593, 0.9946, 0.7343], ["Al", 0.9731, 0.9708, 0.4702], ["Al", 0.0624, 0.904, 0.3349], ["O", 0.736, 0.0646, 0.4017], ["O", 0.2211, 0.9925, 0.7953], ["O", 0.679, 0.2187, 0.7676], ["Al", 0.7414, 0.4341, 0.4427], ["O", 0.3513, 0.6885, 0.473], ["Al", 0.1089, 0.2638, 0.643], ["O", 0.9552, 0.2777, 0.3548], ["Al", 0.2254, 0.4108, 0.255], ["Al", 0.2922, 0.9199, 0.5649], ["O", 0.1391, 0.6007, 0.5983], ["N", 0.2187, 0.843, 0.8943], ["Al", 0.6195, 0.4706, 0.5435], ["O", 0.4636, 0.7773, 0.7538], ["Al", 0.295, 0.1977, 0.6817], ["Al", 0.4754, 0.8431, 0.296], ["O", 0.6689, 0.1031, 0.5461], ["O", 0.3029, 0.0733, 0.2533], ["O", 0.164, 0.7703, 0.5177], ["Al", 0.8323, 0.6859, 0.4073], ["Al", 0.7448, 0.9394, 0.4341], ["Al", 0.3568, 0.5267, 0.7021], ["O", 0.3569, 0.6979, 0.8503], ["N", 0.0044, 0.3383, 0.6644], ["O", 0.8251, 0.0585, 0.6097], ["O", 0.0398, 0.0937, 0.6636], ["O", 0.2959, 0.0486, 0.5251], ["N", 0.1328, 0.7649, 0.2218], ["O", 0.9188, 0.8332, 0.5174], ["O", 0.7114, 0.318, 0.3873], ["N", 0.5005, 0.5069, 0.7253], ["Al", 0.2745, 0.9174, 0.7405], ["Al", 0.0189, 0.7634, 0.4925], ["O", 0.8835, 0.3524, 0.5711], ["O", 0.317, 0.7418, 0.2709], ["O", 0.7115, 0.8286, 0.7044], ["N", 0.6714, 0.5188, 0.399], ["O", 0.4104, 0.5057, 0.2657], ["O", 0.7738, 0.6155, 0.5669], ["Al", 0.8396, 0.3313, 0.7953], ["O", 0.1798, 0.9923, 0.7027], ["Al", 0.4665, 0.1495, 0.2825], ["Al", 0.5735, 0.0478, 0.7904], ["N", 0.2063, 0.8632, 0.3361], ["Al", 0.4311, 0.8311, 0.6928], ["O", 0.4621, 0.9915, 0.2801], ["Al", 0.234, 0.6627, 0.5369], ["Al", 0.0993, 0.9754, 0.6392], ["Al", 0.8103, 0.2348, 0.3962], ["Al", 0.0001, 0.5099, 0.4588], ["N", 0.4962, 0.0047, 0.8525], ["Al", 0.5668, 0.4317, 0.6667], ["Al", 0.0895, 0.6854, 0.3548], ["Al", 0.1433, 0.8409, 0.8337], ["Al", 0.2684, 0.8852, 0.264], ["Al", 0.7657, 0.2785, 0.5242], ["N", 0.6347, 0.8065, 0.5591], ["H", 0.6822, 0.8425, 0.2778], ["H", 0.7483, 0.6324, 0.2233], ["H", 0.0511, 0.1959, 0.222], ["H", 0.4704, 0.5962, 0.2524], ["H", 0.8925, 0.4185, 0.8799], ["H", 0.4163, 0.2316, 0.8355], ["H", 0.498, 0.0818, 0.8724], ["H", 0.151, 0.7669, 0.9167]]}, "structure_after_r2scan": {"lattice_angstrom": [[11.46, 0.0, 0.0], [-5.73, 9.924, 0.0], [0.0, 0.0, 25.915]], "sites_fractional": [["Mo", 0.2825, 0.6346, 0.0584], ["Se", 0.9487, 0.3018, 0.994], ["Se", 0.9474, 0.3017, 0.1226], ["Mo", 0.4484, 0.9703, 0.0586], ["Se", 0.1152, 0.6342, 0.9952], ["Se", 0.1154, 0.636, 0.121], ["Mo", 0.2834, 0.1369, 0.0595], ["Se", 0.9494, 0.8031, 0.9944], ["Se", 0.9495, 0.8042, 0.1217], ["Mo", 0.4494, 0.4692, 0.0585], ["Se", 0.1165, 0.1367, 0.9947], ["Se", 0.1147, 0.1352, 0.1228], ["Mo", 0.6155, 0.8029, 0.0577], ["Se", 0.2824, 0.4682, 0.9943], ["Se", 0.2831, 0.4685, 0.1228], ["Mo", 0.6158, 0.3031, 0.0585], ["Se", 0.2835, 0.9731, 0.9949], ["Se", 0.2829, 0.9693, 0.1234], ["Mo", 0.7821, 0.6353, 0.0585], ["Se", 0.4488, 0.3024, 0.9944], ["Se", 0.4502, 0.3037, 0.1234], ["Mo", 0.9481, 0.97, 0.0582], ["Se", 0.616, 0.6354, 0.9941], ["Se", 0.6157, 0.6369, 0.1225], ["Mo", 0.7818, 0.1353, 0.0581], ["Se", 0.4472, 0.8031, 0.9937], ["Se", 0.449, 0.8025, 0.1224], ["Mo", 0.9473, 0.4677, 0.0582], ["Se", 0.6151, 0.1365, 0.9942], ["Se", 0.6158, 0.1364, 0.1227], ["Mo", 0.1177, 0.8047, 0.0584], ["Se", 0.7818, 0.4693, 0.994], ["Se", 0.7819, 0.4686, 0.1227], ["Mo", 0.1154, 0.3029, 0.0588], ["Se", 0.782, 0.9694, 0.9936], ["Se", 0.781, 0.9688, 0.1223], ["N", 0.4769, 0.3872, 0.5944], ["Al", 0.6525, 0.66, 0.7221], ["O", 0.5677, 0.3205, 0.2845], ["Al", 0.4171, 0.8415, 0.4291], ["Al", 0.0301, 0.4106, 0.7308], ["Al", 0.2149, 0.2654, 0.4708], ["O", 0.1143, 0.3468, 0.5785], ["Al", 0.8458, 0.7965, 0.7941], ["O", 0.6435, 0.3695, 0.5029], ["Al", 0.2878, 0.1988, 0.3677], ["O", 0.408, 0.082, 0.5948], ["Al", 0.5066, 0.5432, 0.4242], ["O", 0.3903, 0.6801, 0.6584], ["O", 0.8066, 0.0058, 0.4919], ["Al", 0.2082, 0.5362, 0.4437], ["O", 0.669, 0.6136, 0.6573], ["Al", 0.2766, 0.667, 0.7858], ["O", 0.3539, 0.5966, 0.5566], ["O", 0.4087, 0.3692, 0.3528], ["Al", 0.3464, 0.966, 0.3621], ["O", 0.2951, 0.1855, 0.435], ["O", 0.1271, 0.8685, 0.6074], ["N", 0.0892, 0.2304, 0.25], ["O", 0.6938, 0.4239, 0.6939], ["Al", 0.5505, 0.0746, 0.6071], ["O", 0.6577, 0.1917, 0.6536], ["O", 0.2206, 0.2245, 0.7426], ["Al", 0.5834, 0.3815, 0.3467], ["N", 0.0917, 0.5691, 0.4004], ["Al", 0.3505, 0.2023, 0.5706], ["Al", 0.2457, 0.021, 0.459], ["O", 0.0703, 0.9153, 0.4486], ["O", 0.5152, 0.9232, 0.6373], ["Al", 0.6109, 0.8365, 0.765], ["O", 0.1924, 0.7704, 0.7848], ["O", 0.7952, 0.3544, 0.8576], ["N", 0.1833, 0.416, 0.3254], ["N", 0.5681, 0.5973, 0.4921], ["Al", 0.3653, 0.4945, 0.3337], ["O", 0.9318, 0.7407, 0.3577], ["O", 0.4281, 0.8668, 0.3618], ["Al", 0.4553, 0.7651, 0.5995], ["Al", 0.7188, 0.9986, 0.5484], ["Al", 0.4813, 0.7001, 0.5051], ["O", 0.9362, 0.993, 0.7748], ["O", 0.5572, 0.8392, 0.4542], ["Al", 0.3489, 0.8331, 0.8743], ["O", 0.1297, 0.4977, 0.2189], ["O", 0.6817, 0.9999, 0.7902], ["O", 0.8319, 0.3414, 0.4577], ["O", 0.562, 0.808, 0.2712], ["O", 0.8121, 0.8566, 0.4183], ["Al", 0.1264, 0.6351, 0.2435], ["Al", 0.405, 0.3469, 0.7564], ["Al", 0.0573, 0.4612, 0.3428], ["O", 0.9152, 0.4728, 0.7511], ["Al", 0.8229, 0.9647, 0.6623], ["O", 0.8057, 0.0845, 0.7028], ["O", 0.4499, 0.6179, 0.3796], ["Al", 0.0164, 0.4243, 0.5955], ["O", 0.219, 0.1391, 0.6183], ["Al", 0.5965, 0.2488, 0.7068], ["N", 0.2049, 0.5224, 0.7423], ["Al", 0.1231, 0.0889, 0.2617], ["Al", 0.7173, 0.7403, 0.5316], ["O", 0.346, 0.8198, 0.564], ["O", 0.8177, 0.6794, 0.7427], ["Al", 0.8124, 0.192, 0.6538], ["N", 0.1188, 0.1129, 0.3391], ["Al", 0.851, 0.0931, 0.7667], ["Al", 0.8199, 0.6848, 0.6259], ["O", 0.2382, 0.803, 0.6854], ["Al", 0.0551, 0.2323, 0.3253], ["Al", 0.1094, 0.7221, 0.6396], ["N", 0.9801, 0.9211, 0.266], ["O", 0.4548, 0.3393, 0.8175], ["Al", 0.3045, 0.4209, 0.5796], ["O", 0.0515, 0.1467, 0.4614], ["O", 0.6725, 0.7416, 0.7931], ["O", 0.9292, 0.268, 0.7778], ["O", 0.0969, 0.5148, 0.4988], ["O", 0.8042, 0.6275, 0.2287], ["O", 0.3448, 0.9526, 0.4329], ["O", 0.8908, 0.8613, 0.6326], ["Al", 0.9517, 0.779, 0.2274], ["N", 0.8805, 0.6107, 0.4549], ["O", 0.266, 0.3879, 0.6519], ["O", 0.2904, 0.2984, 0.5312], ["Al", 0.8466, 0.5552, 0.7154], ["N", 0.4454, 0.26, 0.7005], ["O", 0.3975, 0.1368, 0.35], ["O", 0.9363, 0.6435, 0.6579], ["Al", 0.1117, 0.056, 0.7617], ["O", 0.9555, 0.7913, 0.8353], ["O", 0.2773, 0.4294, 0.4439], ["O", 0.0281, 0.57, 0.3037], ["O", 0.4346, 0.9938, 0.7341], ["Al", 0.9476, 0.9763, 0.4685], ["Al", 0.0358, 0.9129, 0.3316], ["O", 0.712, 0.073, 0.4], ["O", 0.1972, 0.9886, 0.7945], ["O", 0.6581, 0.2207, 0.7667], ["Al", 0.7184, 0.4414, 0.4398], ["O", 0.3264, 0.6958, 0.4707], ["Al", 0.0897, 0.2684, 0.6413], ["O", 0.9302, 0.2857, 0.3524], ["Al", 0.1988, 0.4197, 0.2514], ["Al", 0.2679, 0.9258, 0.5631], ["O", 0.116, 0.6038, 0.5972], ["N", 0.1972, 0.8297, 0.894], ["Al", 0.593, 0.475, 0.5411], ["O", 0.4417, 0.7783, 0.752], ["Al", 0.2741, 0.1752, 0.6832], ["Al", 0.4481, 0.8508, 0.2935], ["O", 0.6452, 0.1108, 0.5447], ["O", 0.2759, 0.0824, 0.2515], ["O", 0.1388, 0.7749, 0.5165], ["Al", 0.8079, 0.6934, 0.405], ["Al", 0.7198, 0.9469, 0.4323], ["Al", 0.3345, 0.5315, 0.6981], ["O", 0.3385, 0.6918, 0.848], ["N", 0.9807, 0.3408, 0.6626], ["O", 0.7982, 0.0606, 0.6086], ["O", 0.0136, 0.0953, 0.6611], ["O", 0.2693, 0.0546, 0.5238], ["N", 0.1034, 0.772, 0.2216], ["O", 0.8936, 0.8391, 0.5158], ["O", 0.6872, 0.326, 0.3841], ["N", 0.4777, 0.5103, 0.7219], ["Al", 0.2509, 0.9132, 0.7411], ["Al", 0.9947, 0.7698, 0.4909], ["O", 0.8595, 0.3638, 0.5681], ["O", 0.2887, 0.748, 0.2699], ["O", 0.6895, 0.8315, 0.7036], ["N", 0.6478, 0.5264, 0.3963], ["O", 0.3841, 0.5121, 0.263], ["O", 0.7486, 0.6199, 0.5643], ["Al", 0.819, 0.3339, 0.7948], ["O", 0.1562, 0.9923, 0.7016], ["Al", 0.4397, 0.1575, 0.2802], ["Al", 0.5508, 0.0493, 0.7897], ["N", 0.1798, 0.8727, 0.3343], ["Al", 0.4095, 0.8356, 0.6916], ["O", 0.4341, 0.9987, 0.2781], ["Al", 0.2102, 0.6666, 0.5358], ["Al", 0.0717, 0.9779, 0.637], ["Al", 0.7854, 0.2428, 0.3937], ["Al", 0.976, 0.5183, 0.4571], ["N", 0.4714, 0.9989, 0.8515], ["Al", 0.5422, 0.4349, 0.6644], ["Al", 0.0631, 0.6941, 0.3526], ["Al", 0.1224, 0.8366, 0.8341], ["Al", 0.2399, 0.8932, 0.2623], ["Al", 0.7408, 0.2861, 0.522], ["N", 0.6092, 0.8119, 0.5569], ["H", 0.6584, 0.8551, 0.2727], ["H", 0.7129, 0.6061, 0.224], ["H", 0.0189, 0.2031, 0.2215], ["H", 0.4476, 0.5983, 0.2476], ["H", 0.8612, 0.4106, 0.8825], ["H", 0.4152, 0.2604, 0.8387], ["H", 0.4714, 0.0729, 0.873], ["H", 0.1267, 0.7564, 0.9165]]}, "definitions": "The barrier for holes is the channel's valence edge less the insulator's, and that for electrons is the insulator's conduction edge less the channel's. By our own rule, the glass's valence edge passes over one filled level for every 20 anions, which in oxides usually puts it 0.2 to 0.7 eV under the highest, and with nitrogen can put it further. Its conduction edge passes over up to as many empty levels that are spread over fewer than ten atoms.", "run_times": ["r²SCAN and HSE06 on the channel in our DFT code, 2 runs (3 to 12 atoms): 10 to 58 s each on 16 vCPUs (AMD EPYC).", "melt, quench and vibrations of the glass with PET-MAD, 6 runs (130 atoms): 1,934 to 3,005 s each on 4 vCPUs (AMD EPYC).", "r²SCAN relaxation of the glass in our DFT code, 6 runs (130 atoms): 76 to 394 s each on 16 vCPUs (AMD EPYC, Intel Xeon).", "levels of the glass in our DFT code, once with HSE06 and twice with dielectric-dependent PBE0, 6 runs (130 atoms): 138 to 437 s each on 16 vCPUs (AMD EPYC, Intel Xeon).", "melt and quench of the film with PET-MAD, 16 runs (163 atoms): 1,079 to 4,240 s each on 4 vCPUs (AMD EPYC, Intel Xeon).", "relaxation of the sheet on the film with PET-MAD and D3, 16 runs (199 atoms): 405 to 854 s each on 4 vCPUs (AMD EPYC, Intel Xeon).", "r²SCAN+rVV10 relaxation of the stack in our DFT code, 16 runs (199 atoms): 70 to 123 s each on 16 vCPUs (AMD EPYC)."]}